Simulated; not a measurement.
{"formula": "RuCuZn6", "space_group": "Cmmm", "property": "plasma frequency and Fermi velocity", "method": {"name": "r²SCAN", "program": "The DFT code and BoltzTraP2 26.3.1", "known_error": "In our tests on 28 metals, its plasma frequencies missed the measured ones by 13% in the median and were mostly too high, most of all in the magnets Fe and FeSn, at 1.7 and 2.6 times the measured."}, "notes": ["BoltzTraP2 interpolated the bands from 324 irreducible k-points. The sums over the Fermi surface are at 300 K, without spin–orbit coupling. The plasma frequency is Drude's, unscreened. All electrons are taken to have one mean free path λ, which isn't calculated. Correlations that make electrons heavier are left out."], "values": {"plasma_frequency_eV": 4.56, "rms_fermi_velocity_1e5_m_per_s": 5.27, "resistivity_times_mean_free_path_1e-16_ohm_m2": 13.6, "lowest_plasma_frequency_eV": 3.9, "highest_plasma_frequency_eV": 4.9, "resistivity_times_mean_free_path_along_best_axis_1e-16_ohm_m2": 12.1, "resistivity_times_mean_free_path_along_worst_axis_1e-16_ohm_m2": 16.5}, "structure": {"cell": {"a": 6.493, "b": 8.201, "c": 4.028}, "sites": [["Ru", "2a", 0, 0, 0], ["Cu", "2b", 0.5, 0, 0], ["Zn", "4e", 0.25, 0.25, 0], ["Zn", "4h", 0.2793, 0, 0.5], ["Zn", "4j", 0, 0.2194, 0.5]], "relaxed_in": "r²SCAN", "starting_structure": "a calculated one from the Alexandria database"}, "ground_state": {"method": "r²SCAN", "program": "dft", "energy_above_hull_meV_per_atom": 67, "magnetic_order": "none"}, "notes_on_the_results": {"notes": ["The plasma frequency is 4.90 eV along c, 4.81 along b and 3.90 along a, with a root mean square of 4.56. On their own k-mesh, these sums have 0.38 states per eV and atom at the Fermi level.", "The resistivity times λ is 12.1 × 10⁻¹⁶ Ω m² along c, 12.9 along b and 16.5 along a, with a harmonic mean of 13.6."]}, "run_times": {"this_property": ["r²SCAN single point with band energies (8 atoms, 432 k-points, bands at 128 k-points): 22 s on 4 vCPUs (AMD EPYC).", "r²SCAN single point with band energies, 2 runs (8 atoms, 432 k-points): 10 s (bands at 324 k-points) and 14 s (bands at 320 k-points) on 16 vCPUs (AMD EPYC).", "BoltzTraP2, band interpolation and Boltzmann transport, 2 runs (8 atoms, 5 bands): 8 s (128 irreducible k-points) and 9 s (324 irreducible k-points) on 4 vCPUs (AMD EPYC).", "Together these used 9.0 vCPU-minutes."]}}